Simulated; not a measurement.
{"formula": "Co(OH)2", "space_group": "C2/m", "property": "phonon spectrum", "method": {"name": "harmonic phonons by finite displacements in r²SCAN+U+rVV10", "program": "Our DFT code for the forces and phonopy 4.13 for the dynamical matrices, with our own scripts for the force constants, their interpolation and the sums", "known_error": "In our tests of r²SCAN, 11 of 136 crystals with a measured structure had an imaginary mode, and in 7 crystals whose lowest mode was at 20i to 73i cm⁻¹, VASP's lay within 9 cm⁻¹ of it. Those tests had phonopy's usual interpolation, and not this one, which hasn't been tested against measurement. It's least sure for the softest sound waves, which it can make too stiff or too soft, above all in layers, chains or molecules."}, "notes": ["The force constants are from frozen waves at 12 distinct wavevectors, on a superlattice that is at least 9 Å across.", "The LO–TO splitting is from Born charges and ε∞ found by perturbation theory in our DFT code with PBEsol+U, on the crystal as relaxed in PBEsol+U, with a U of 3.32 eV on Co, so the longitudinal modes and the highest frequency are less sure than the rest.", "The optical frequencies at Γ are without the shift of the longitudinal modes.", "The zone's boundary is listed only where a wave doubles the cell.", "A negative frequency is an imaginary one.", "Wavevectors q are in the reciprocal axes of the conventional cell.", "The remaining notes are on the crystal's structure and ground state.", "In our tests on oxides, the gap in r²SCAN with a U missed measured ones by 0.5 eV on average, and was about as often too wide as too narrow.", "r²SCAN+U+rVV10 can choose the wrong magnetic order, or give one to a crystal that really has none.", "With a U, an order of the d orbitals can distort a crystal far more than it really does."], "caution": "Some of these results are doubtful; see the notes after them.", "values": {"has_imaginary_modes": true, "most_imaginary_frequency_cm-1": -72, "most_imaginary_at": "q = (1, 1/3, 0)", "highest_frequency_cm-1": 3796, "optical_frequencies_at_gamma_cm-1": [279, 289, 297, 335, 409, 450, 489, 494, 874, 907, 3722, 3762], "highest_longitudinal_frequency_at_gamma_cm-1": 3796, "frequencies_at_zone_boundary_cm-1": {"q = (0, 0, 1/2)": [69, 73, 110, 252, 270, 316, 355, 429, 472, 480, 494, 891, 906, 3725, 3789], "q = (1/2, 1/2, 1/2)": [135, 158, 243, 286, 306, 316, 376, 409, 434, 436, 643, 970, 978, 3731, 3742], "q = (1/2, 1/2, 0)": [142, 156, 204, 261, 304, 354, 371, 379, 421, 435, 664, 957, 993, 3730, 3741], "q = (1, 0, 1/2)": [142, 146, 243, 291, 308, 326, 367, 413, 419, 440, 680, 961, 975, 3731, 3741], "q = (1, 0, 0)": [152, 155, 211, 252, 299, 350, 376, 378, 411, 437, 679, 959, 983, 3731, 3742]}, "dispersion_cm-1": {"(ζ, 0, 0)": {"ζ = 0": [0, 0, 0, 279, 297, 323, 335, 412, 450, 494, 670, 874, 907, 3722, 3762], "ζ = 1/4*": [45, 50, 94, 280, 302, 338, 339, 404, 445, 476, 675, 893, 913, 3723, 3759], "ζ = 1/2*": [92, 96, 175, 267, 320, 345, 349, 405, 434, 437, 681, 931, 933, 3726, 3752], "ζ = 3/4*": [134, 134, 231, 235, 314, 344, 364, 400, 412, 434, 680, 951, 969, 3729, 3745], "ζ = 1": [152, 155, 211, 252, 299, 350, 376, 378, 411, 437, 679, 959, 983, 3731, 3742]}, "(0, ζ, 0)": {"ζ = 0": [0, 0, 0, 279, 289, 297, 366, 409, 450, 489, 673, 874, 907, 3722, 3762], "ζ = 1/4*": [73, 93, 155, 263, 297, 339, 386, 394, 437, 440, 681, 888, 961, 3725, 3753], "ζ = 1/2*": [60, 177, 237, 255, 313, 319, 377, 404, 416, 430, 722, 861, 1045, 3730, 3740], "ζ = 2/3": [-72, 214, 229, 279, 310, 317, 384, 396, 414, 426, 789, 796, 1065, 3735, 3735], "ζ = 3/4*": [-41, 209, 229, 268, 312, 321, 384, 392, 415, 427, 756, 833, 1057, 3733, 3738], "ζ = 1": [152, 155, 211, 252, 299, 350, 376, 378, 411, 437, 679, 959, 983, 3731, 3742]}, "(0, 0, ζ)": {"ζ = 0": [0, 0, 0, 279, 289, 297, 335, 450, 459, 490, 494, 874, 907, 3722, 3796], "ζ = 1/8*": [26, 26, 40, 275, 284, 302, 338, 444, 464, 491, 491, 877, 907, 3723, 3795], "ζ = 1/4*": [49, 49, 76, 266, 278, 308, 345, 437, 472, 484, 492, 883, 906, 3724, 3793], "ζ = 3/8*": [64, 66, 101, 256, 272, 314, 352, 431, 475, 478, 494, 889, 906, 3724, 3790], "ζ = 1/2": [69, 73, 110, 252, 270, 316, 355, 429, 472, 480, 494, 891, 906, 3725, 3789]}}, "density_of_states": {"bin_width_cm-1": 200, "percent_of_modes": [15, 35, 16, 6, 11, 3, 0, 0, 0, 0, 0, 0, 0, 0, 0, 0, 0, 0, 13], "percent_imaginary": 0.1}, "mean_frequency_cm-1": null, "zero_point_energy_meV_per_atom": null, "vibrational_entropy_J_per_K_mol_atoms": null, "isochoric_heat_capacity_J_per_K_mol_atoms": null}, "structure": {"cell": {"a": 5.503, "b": 3.165, "c": 4.53, "beta": 91.09}, "sites": [["Co", "2a", 0, 0, 0], ["O", "4i", 0.3349, 0, 0.7691], ["H", "4i", 0.3355, 0, 0.5563]], "relaxed_in": "r²SCAN+U+rVV10 (U = 2.3 eV on Co)", "starting_structure": "a calculated one from the Materials Project"}, "measured": ["The measured highest infrared-active phonon that isn't an LO mode is 3630 cm⁻¹, at 295 K, by infrared spectroscopy, for the crystal whose published structure has space group P-3m1 (quoted by Mockenhaupt, thesis, 1999).", "A measured frequency includes anharmonicity, which a harmonic one leaves out, and a mode that the measurement doesn't see can lie higher."], "ground_state": {"method": "r²SCAN+U+rVV10", "program": "our DFT code", "energy_above_hull_meV_per_atom": 0, "magnetic_order": "antiferromagnetic"}, "notes_on_the_results": {"notes": ["For the interpolation, each force constant, apart from the dipoles' part, which is summed by Ewald's method, is shared among its pair's periodic images, with weights that fall as the seventh power of their distance, and the shares are then adjusted to meet Born and Huang's conditions of rotational invariance and zero stress. That leaves the modes at the superlattice's own wavevectors as they were calculated.", "There are imaginary modes at 1 of the 12 wavevectors that were calculated. The lowest calculated mode is 72i cm⁻¹ at q = (1, 1/3, 0). It has 49% of its kinetic energy on Co, 38% on H and 13% on O. H moves furthest. So the crystal would distort at 0 K, unless zero-point motion prevents it. Heat can make such a structure stable, which harmonic phonons can't show.", "The sums over the modes don't count as values, since they need every mode to be real. With every imaginary mode taken as a real one of the same size, the sums over the zone give a mean frequency of 869 cm⁻¹, a zero-point energy of 161.7 meV per atom, and at 298 K an entropy of 14.3 and a heat capacity of 15.3 J/(K·mol of atoms). The lowest gap in the spectrum runs from 1065 to 3722 cm⁻¹.", "The forces are those of its calculated antiferromagnetic order at 0 K.", "Its d or f orbitals are ordered, and how its modes split depends on which of their states the search found.", "The dispersion's lines are in the reciprocal axes of the conventional cell, and run from Γ up to the wave that doubles the primitive cell. A point with * is interpolated, which is least sure for the lowest branches, and can make a real mode imaginary, or an imaginary one real. At ζ = 0 the longitudinal modes have their shift for that direction. On a superlattice under 10 Å across, a low mode with * can be off by half or more, as one was in our test of HfVGe.", "The remaining notes are on the crystal's structure and ground state.", "The crystal's relaxation began in space group P-3m1 with 5 atoms in the primitive cell, and didn't keep that symmetry."]}, "run_times": {"this_property": ["Our DFT code, r²SCAN+U+rVV10 single point (10 atoms, 192 k-points, spin-polarised): 12 s on 4 vCPUs (AMD EPYC).", "Our DFT code, r²SCAN+U+rVV10 single point, 84 runs (spin-polarised): from 5 s (10 atoms, 192 k-points) to 87 s (60 atoms, 32 k-points) on 16 vCPUs (AMD EPYC), summing to 39 min.", "Our DFT code, PBEsol+U single point, 4 runs (10 atoms, spin-polarised): from 6 s to 7 s (both of those: 120 k-points) on 4 vCPUs (AMD EPYC), summing to 25 s.", "Our DFT code, PBEsol+U search for the lowest filling of the orbitals, 2 runs (10 atoms, 30 k-points, spin-polarised, light settings): 4 to 9 s each on 4 vCPUs (AMD EPYC).", "Our DFT code, PBEsol+U relaxation (10 atoms, 120 k-points, spin-polarised, 10 steps): 18 s on 4 vCPUs (AMD EPYC).", "Our DFT code, PBEsol+U relaxation (10 atoms, 576 k-points, spin-polarised, 2 steps): 10 s on 16 vCPUs (AMD EPYC).", "Our DFT code, PBEsol+U single point with band energies (10 atoms, 576 k-points, bands at 215 k-points, spin-polarised): 10 s on 16 vCPUs (AMD EPYC).", "Our DFT code, PBEsol+U single point with band energies (10 atoms, 576 k-points, bands at 11 k-points, spin-polarised): 12 s on 4 vCPUs (AMD EPYC).", "Our DFT code, PBEsol+U DFPT permittivity and Born charges with their ground state (10 atoms, 192 k-points, further k-points of its own for the field's response, spin-polarised): 37 s on 16 vCPUs (AMD EPYC).", "phonopy, phonon spectrum and thermal properties from given force constants (5 atoms): 3 s on 4 vCPUs (Intel Xeon).", "phonopy, phonon spectrum and thermal properties from given force constants (5 atoms): 25 s on 1 vCPU (Intel Xeon).", "phonopy, phonon density of states from given force constants (5 atoms): 12 s on 1 vCPU (Intel Xeon).", "phonopy, phonon dispersion from given force constants (5 atoms): 1 s on 1 vCPU (Intel Xeon).", "Together these used 11 vCPU-hours."]}}